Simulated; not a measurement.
{"series": "Guests put into the same voids of amorphous Ni₅₅W₄₅, in which only the guest changes", "guest": "Ge", "host": "amorphous Ni₅₅W₄₅", "what": "One extra Ge atom, put in turn into each cell's roomiest void and the roomiest that lies 4.5 Å or more from that, and the lowest way that was found out of the place in which it comes to rest. That can be the site of a host atom, which it has pushed away. These are single hops, often uphill or with neighbours moving too, and not a path across the film.", "method": "Plane-wave PAW DFT in our DFT code, in neutral cells at the host's own lattice, with a Gaussian smearing of 0.1 eV and no vibrational terms. r²SCAN relaxed the atoms to about 0.025 eV/Å, and ran climbing-image elastic bands to 0.06, at the one k-point (¼, ¼, ¼) and without the program's default test that a top has only one unstable direction. Its energies are single points with a search for lower electronic states, on a shifted 2×2×2 mesh, with a smooth cutoff centred on 510 eV, and are extrapolated to no smearing. PBEsol and RPBE have the same structures, scaled to the host's volume in that functional, with no relaxation or search of their own, so a very low barrier can come out negative. They start from r²SCAN's state, or for a foreign guest from V to Ni afresh, with a moment on it.", "search": "The learned potential PET-MAD-S 1.6 let the guest fall, up to six times, to any lower state that it found within 2 Å or behind a barrier under 0.3 eV. It then pulled it in up to 16 directions until it rested in a well 2 Å or more away, and relaxed up to six of those paths. r²SCAN ran up to four of the lowest. From r²SCAN's start, another learned potential then made bands to up to 32 points around the guest, and r²SCAN ran up to three of the lowest. Where r²SCAN met a lower start, both searches proposed again from there, for up to six rounds in all. r²SCAN's lowest band from the last start that moves the guest 1.8 Å or more is given, with any that ends in a well preferred.", "definitions": "The solution energy is the cell's with the guest, less the host's and that of an atom of the guest's element. Where the host relaxed to a lower state once the guest was taken out, that state is the reference (host_settled_by_eV). The barrier is the path's top over its start, and the top over the element is the sum of those two. Any settling of the glass along the path counts in its top and end. An element's reference is its crystal, relaxed in each functional: diamond-type Ge. A rate is (kT/h) exp(−barrier/kT), with that prefactor assumed, for a guest that is already at the start. It ignores the hop back, and so is no rate of diffusion. Neighbours lie within 0.45 Å of the sum of the two covalent radii. Charges and volumes are Bader's, and are null where the program warned of unstable basins at or beside the guest, and for Be, whose charges proved erratic. Moments are Hirshfeld's, and in a host that is otherwise no magnet a small one on the cell alone may be an artefact. atoms_near lists those within 3.6 Å of the guest, by their x, y and z from it in Å. band is at the one k-point, and gives each image's distance of the guest from its start in Å, and its energy in eV. Of the other bands, an unfinished one was usually stopped as too high, so its top is no saddle, and one to no well ends under 0.05 eV below its top. band's_warnings are the program's own codes. estimated_change_at_a_relaxed_volume_eV comes from the pressures and the bulk modulus, and isn't included in any value.", "lab_check": "This missed its check. In 16 scored cases in glasses of metals alone, the main method's mean barrier was on average 48% from the measured activation energy of diffusion (Hahn et al., 1987; Dörner and Mehrer, 1991; Sharma et al., 1994; Faupel et al., 2003; Rigoni et al., 2024), and too low in all, where our mark was 20%. So these single hops' barriers and rates shouldn't be taken for those of long-range diffusion. Changes between guests in one glass were off by a mean of 0.18 eV, or 65% of their measured size, and 8 of the 8 over 0.3 eV had the right sign. Ag's mean barrier in CuZr was 32% over a doubtful measurement that we had set aside beforehand. No solution energy was checked.", "known_errors": "Sites differ, so in nitrides and carbides a case's mean solution energy has a standard error of about 0.24 eV (34% of its typical size), and its mean barrier one of 0.23 eV (18%). In other hosts those are 0.16 eV (26%) and 0.18 eV (16%). A missed path leaves a barrier too high, and a missed site leaves a solution energy too high and usually its barrier too low. A settling of the glass that no run exposed counts as binding, and leaves a solution energy too low. The later rounds of the search lowered the first round's top by over 0.1 eV in 161 of 791 voids. In 5% of hops the motion across the top is chiefly the host's, so the barrier of the guest's own step may differ. In 15 cases, a search twice as hard from another seed moved 90 solution energies by a mean of 0.24 eV (31% of their mean size): 22 down and 14 up by over 0.1 eV, and at worst by 2.0. It moved 88 barriers by a mean of 0.29 eV (22% of their mean size): 22 down and 24 up by over 0.1 eV, and at worst by 2.5. It moved those 15 cases' mean barriers by a mean of 0.16 eV (12% of their mean size). Going from the one k-point to the mesh moved 1309 barriers of voids and vacancies by a mean of 0.05 eV (5% of their mean size), and a 3×3×3 mesh then moved 16 voids' barriers by a mean of 0.02 eV (1% of their mean size). VASP's r²SCAN, on the same structures, differed from 23 barriers by a mean of 0.005 eV (0.5% of their mean size). The test of a top's order left 13 voids' barriers unchanged, 12 of them in metallic glasses. Three more, in trial cells of nitrides, gave no comparison, as the repeat found a lower start. No larger cell was tried.", "the_host": {"cells": "3 periodic cells with no surface, chosen from four or five for a low energy and no strong Bragg peak, though so small a cell can be partly ordered or demixed. Learned potentials quenched them from the melt (NEP89, under 1 GPa, at about 2 and 30 K/ps; PET-MAD-S 1.6 at about 60 K/ps). The learned PET-MAD-S 1.6 annealed each briefly and kept whichever of 520 or more local disturbances, swaps of unlike atoms among them, lowered it, and r²SCAN relaxed it to about zero stress. Such a glass can still settle further, and a deposited film can be more porous, less pure or crystalline.", "atoms_in_a_cell": {"Ni": 55, "W": 45}, "in_r²SCAN_without_spin": {"density_g_cm3": 14.75, "one_cell's_rough_bulk_modulus_GPa": 280, "states_at_the_Fermi_level_per_eV_and_atom": 0.85, "mean_Bader_charges_e": {"Ni": -0.38, "W": 0.46}}}, "over_the_voids": {"solution_energy_eV": {"count": 6, "mean": {"r²SCAN": -0.17, "PBEsol": -0.35, "RPBE": -0.07}, "r²SCAN's_range": [-1.41, 0.95], "r²SCAN's_standard_error": 0.37, "methods'_agreement_beyond_0.05_eV": {"on_each_member's_sign": {"agree": 6, "disagree": 0}, "on_each_pair's_order": {"agree": 14, "disagree": 0, "too_close_to_tell": 1}}}, "barrier_eV": {"count": 6, "mean": {"r²SCAN": 1.75, "PBEsol": 1.8, "RPBE": 1.57}, "r²SCAN's_range": [2.52], "r²SCAN's_standard_error": 0.24, "methods'_agreement_beyond_0.05_eV": {"on_each_member's_sign": {"agree": 6, "disagree": 0}, "on_each_pair's_order": {"agree": 15, "disagree": 0}}}, "top_over_the_element_eV": {"count": 6, "mean": {"r²SCAN": 1.57, "PBEsol": 1.45, "RPBE": 1.5}, "r²SCAN's_range": [0.44, 2.43], "r²SCAN's_standard_error": 0.27, "methods'_agreement_beyond_0.05_eV": {"on_each_member's_sign": {"agree": 6, "disagree": 0}, "on_each_pair's_order": {"agree": 14, "disagree": 0, "too_close_to_tell": 1}}}}, "voids": [{"cell": 1, "took_the_site_of_a_host_atom": "Ni", "doubts": ["Some of these results are doubtful; see the notes after them."], "solution_energy_eV": {"r²SCAN": -0.53, "PBEsol": -0.77}, "barrier_eV": {"r²SCAN": 2.33, "PBEsol": 2.39, "RPBE": 2.05}, "top_over_the_element_eV": {"r²SCAN": 1.8, "PBEsol": 1.63, "RPBE": 1.66}, "end_over_start_eV": {"r²SCAN": 1.05, "PBEsol": 1.04, "RPBE": 0.86}, "log10_of_the_hop's_rate_per_s": {"100 °C": {"r²SCAN": -18.6, "PBEsol": -19.4, "RPBE": -14.8, "spread": 4.6}, "400 °C": {"r²SCAN": -4.3, "PBEsol": -4.8, "RPBE": -2.2, "spread": 2.6}}, "in_r²SCAN": {"start's_distance_from_the_void_Å": 2.3, "at_the_start": {"neighbours": {"Ni": {"count": 4, "shortest_Å": 2.45, "mean_Å": 2.48}, "W": {"count": 7, "shortest_Å": 2.6, "mean_Å": 2.83}}, "charge_e": -0.25, "volume_Å³": 14.8, "moment_μB": 0.0, "atoms_near": "Ni 0.34 2.37 -0.54; Ni -1.95 1.40 -0.61; Ni 1.95 -1.04 -1.13; Ni 0.07 1.82 1.71; W 2.36 0.75 0.78; W -2.37 -1.12 0.01; W -0.40 -1.64 -2.08; W 0.21 -0.46 2.73; W 1.86 1.18 -2.07; W -0.62 1.06 -2.77; W -2.23 0.89 1.92; Ni -0.97 -3.21 0.14; Ni -1.67 -2.02 2.20; Ni 0.68 -2.81 2.12"}, "host_atoms_displaced_over_1_Å_at_the_start": {"Ni": 3}, "rise_in_the_cell's_pressure_on_insertion_GPa": 2.68, "estimated_change_at_a_relaxed_volume_eV": {"solution_energy": -0.11, "barrier": -0.08}, "at_the_top": {"neighbours": {"Ni": {"count": 4, "shortest_Å": 2.2, "mean_Å": 2.42}, "W": {"count": 7, "shortest_Å": 2.38, "mean_Å": 2.7}}, "charge_e": -0.36, "volume_Å³": 12.9, "moment_μB": 0.0, "atoms_near": "Ni 0.58 2.12 -0.02; Ni -1.98 1.09 -0.19; W 0.79 -1.56 1.62; Ni 0.32 1.17 2.17; W -0.59 0.64 -2.37; W -0.18 -2.14 -1.44; W -2.15 -1.53 0.53; W 1.96 0.68 -1.75; Ni 2.17 -1.46 -0.76; W 2.62 0.38 1.13; W -1.99 0.39 2.41; Ni -2.66 -0.83 -1.73"}, "moving_most_across_the_top": "Ni, 4.8 Å from the guest", "at_the_end": {"neighbours": {"Ni": {"count": 5, "shortest_Å": 2.31, "mean_Å": 2.56}, "W": {"count": 5, "shortest_Å": 2.52, "mean_Å": 2.77}}, "charge_e": -0.24, "volume_Å³": 14.5, "moment_μB": 0.0}, "jump_Å": 2.49, "neighbours_left_behind": 4, "other_atoms_that_moved_over_1_Å": ["Ni 2.6", "W 2.3", "W 2.2", "W 1.7"], "band": [[0.0, 0.0], [0.6, 2.24], [0.7, 2.35], [0.7, 1.43], [0.8, 1.31], [1.5, 1.53], [2.5, 0.88]], "other_bands'_tops_eV": ["3.21", "4.23", "3.99 (unfinished)", "4.05 (unfinished)", "4.21 (unfinished)"], "moved_with_spin": false, "rise_in_the_cell's_pressure_from_start_to_top_GPa": 0.85}, "notes_on_the_results": {"doubts": ["The motion across the top is chiefly that of other atoms, so the barrier of the hopping atom's own step may differ."]}}, {"cell": 1, "took_the_site_of_a_host_atom": "Ni", "solution_energy_eV": {"r²SCAN": 0.95, "PBEsol": 0.7, "RPBE": 0.89}, "barrier_eV": {"r²SCAN": 1.48, "PBEsol": 1.57}, "top_over_the_element_eV": {"r²SCAN": 2.43, "PBEsol": 2.27, "RPBE": 2.24}, "end_over_start_eV": {"r²SCAN": 0.91, "PBEsol": 0.99, "RPBE": 0.87}, "log10_of_the_hop's_rate_per_s": {"100 °C": {"r²SCAN": -7.0, "PBEsol": -8.3, "RPBE": -5.4, "spread": 2.9}, "400 °C": {"r²SCAN": 2.1, "PBEsol": 1.4, "RPBE": 3.0, "spread": 1.6}}, "in_r²SCAN": {"start's_distance_from_the_void_Å": 1.9, "at_the_start": {"neighbours": {"Ni": {"count": 5, "shortest_Å": 2.3, "mean_Å": 2.58}, "W": {"count": 7, "shortest_Å": 2.59, "mean_Å": 2.82}}, "charge_e": -0.21, "volume_Å³": 14.4, "moment_μB": 0.0}, "host_atoms_displaced_over_1_Å_at_the_start": {"Ni": 4, "W": 1}, "rise_in_the_cell's_pressure_on_insertion_GPa": 3.13, "estimated_change_at_a_relaxed_volume_eV": {"solution_energy": -0.15, "barrier": -0.1}, "at_the_top": {"neighbours": {"Ni": {"count": 5, "shortest_Å": 2.27, "mean_Å": 2.51}, "W": {"count": 4, "shortest_Å": 2.44, "mean_Å": 2.53}}, "charge_e": -0.32, "volume_Å³": 13.8, "moment_μB": 0.0}, "moving_most_across_the_top": "the guest", "at_the_end": {"neighbours": {"Ni": {"count": 6, "shortest_Å": 2.2, "mean_Å": 2.34}, "W": {"count": 4, "shortest_Å": 2.47, "mean_Å": 2.59}}, "charge_e": -0.24, "volume_Å³": 12.2, "moment_μB": 0.0}, "jump_Å": 2.11, "neighbours_left_behind": 5, "other_atoms_that_moved_over_1_Å": ["W 2.2", "Ni 2.1", "Ni 2.0", "Ni 2.0", "Ni 1.6", "Ni 1.4", "W 1.0"], "band": [[0.0, 0.0], [0.1, 0.48], [0.3, 0.97], [1.1, 1.35], [1.8, 1.15], [2.3, 0.87], [2.7, -0.24], [2.3, 0.86], [1.8, 1.09], [1.9, 1.09], [2.1, 0.82]], "band's_warnings": ["neb_end_point"], "other_bands'_tops_eV": ["1.57", "1.78", "2.91 (unfinished)", "3.82 (unfinished)"], "moved_with_spin": false, "rise_in_the_cell's_pressure_from_start_to_top_GPa": 0.99}}, {"cell": 2, "took_the_site_of_a_host_atom": "Ni", "solution_energy_eV": {"r²SCAN": -0.91, "PBEsol": -1.06, "RPBE": -0.7}, "barrier_eV": {"r²SCAN": 2.52, "PBEsol": 2.58, "RPBE": 2.3}, "top_over_the_element_eV": {"r²SCAN": 1.61, "PBEsol": 1.52, "RPBE": 1.6}, "end_over_start_eV": {"r²SCAN": 2.36, "PBEsol": 2.46, "RPBE": 2.15}, "log10_of_the_hop's_rate_per_s": {"100 °C": {"r²SCAN": -21.1, "PBEsol": -21.9, "RPBE": -18.1, "spread": 3.8}, "400 °C": {"r²SCAN": -5.7, "PBEsol": -6.2, "RPBE": -4.1, "spread": 2.1}}, "in_r²SCAN": {"start's_distance_from_the_void_Å": 1.4, "at_the_start": {"neighbours": {"Ni": {"count": 4, "shortest_Å": 2.35, "mean_Å": 2.47}, "W": {"count": 8, "shortest_Å": 2.6, "mean_Å": 2.86}}, "charge_e": -0.21, "volume_Å³": 14.0, "moment_μB": 0.0, "atoms_near": "Ni -1.59 0.16 1.71; Ni -1.60 -1.89 0.00; Ni -2.40 0.31 -0.59; Ni -0.76 1.88 -1.57; W 1.51 0.59 -2.03; W 2.45 -1.01 0.27; W -0.99 -0.53 -2.46; W 0.61 1.58 2.17; W 0.69 -1.11 2.51; Ni 0.62 -2.79 0.65; W 0.62 -2.46 -1.72; W -1.53 2.59 0.67; W 1.15 3.00 -0.11; Ni 2.95 1.52 0.52"}, "host_atoms_displaced_over_1_Å_at_the_start": {"Ni": 1}, "rise_in_the_cell's_pressure_on_insertion_GPa": 2.29, "estimated_change_at_a_relaxed_volume_eV": {"solution_energy": -0.08, "barrier": -0.13}, "at_the_top": {"neighbours": {"Ni": {"count": 5, "shortest_Å": 2.2, "mean_Å": 2.35}, "W": {"count": 3, "shortest_Å": 2.53, "mean_Å": 2.82}}, "charge_e": 0.09, "volume_Å³": 13.4, "moment_μB": 0.0, "atoms_near": "Ni -0.75 -0.93 -1.85; Ni 0.02 -0.22 2.20; Ni 0.86 1.43 -1.47; Ni -0.07 -2.23 0.31; W 0.12 2.35 0.92; Ni -1.85 2.00 -0.83; Ni -2.16 -1.30 1.45; Ni 1.99 -1.57 1.47; W -2.24 1.13 1.51; W 1.71 -1.67 -1.79; Ni -2.87 -0.32 -0.78; W 2.17 1.00 2.33; Ni -0.97 1.25 -3.00"}, "moving_most_across_the_top": "the guest", "at_the_end": {"neighbours": {"Ni": {"count": 7, "shortest_Å": 2.17, "mean_Å": 2.37}, "W": {"count": 2, "shortest_Å": 2.56, "mean_Å": 2.59}}, "charge_e": 0.04, "volume_Å³": 12.7, "moment_μB": 0.0}, "jump_Å": 2.22, "neighbours_left_behind": 7, "other_atoms_that_moved_over_1_Å": ["Ni 1.8", "Ni 1.7", "W 1.6", "W 1.5", "W 1.2"], "band": [[0.0, 0.0], [0.0, 0.18], [0.1, 0.42], [0.1, 0.74], [0.1, 0.94], [0.2, 0.86], [0.3, 0.94], [0.7, 1.61], [1.6, 2.41], [2.2, 2.24]], "other_bands'_tops_eV": ["3.36", "2.55 (unfinished)", "3.55 (unfinished)", "3.66 (unfinished)", "3.83 (unfinished)"], "moved_with_spin": false, "rise_in_the_cell's_pressure_from_start_to_top_GPa": 1.5}}, {"cell": 2, "took_the_site_of_a_host_atom": "W", "solution_energy_eV": {"r²SCAN": -1.41, "PBEsol": -1.58, "RPBE": -1.17}, "barrier_eV": {"r²SCAN": 1.85, "PBEsol": 1.84, "RPBE": 1.54}, "top_over_the_element_eV": {"r²SCAN": 0.44, "PBEsol": 0.26, "RPBE": 0.37}, "end_over_start_eV": {"r²SCAN": 0.35, "PBEsol": 0.38, "RPBE": 0.34}, "log10_of_the_hop's_rate_per_s": {"100 °C": {"r²SCAN": -12.1, "PBEsol": -12.0, "RPBE": -7.9, "spread": 4.2}, "400 °C": {"r²SCAN": -0.7, "PBEsol": -0.6, "RPBE": 1.6, "spread": 2.3}}, "in_r²SCAN": {"start's_distance_from_the_void_Å": 3.7, "at_the_start": {"neighbours": {"Ni": {"count": 6, "shortest_Å": 2.32, "mean_Å": 2.46}, "W": {"count": 5, "shortest_Å": 2.57, "mean_Å": 2.75}}, "charge_e": -0.21, "volume_Å³": 13.8, "moment_μB": 0.0, "atoms_near": "Ni 1.72 1.53 -0.27; Ni 1.67 -0.55 -1.63; Ni -1.12 0.53 2.13; Ni -0.30 0.94 -2.27; Ni 0.41 -1.54 1.91; W -1.99 -1.54 0.52; Ni 1.24 0.83 2.15; W -2.47 1.03 -0.36; W 2.55 -0.72 0.65; W -0.60 -1.56 -2.35; W -0.47 2.83 -0.39; Ni -0.55 -3.39 -0.34"}, "host_atoms_displaced_over_1_Å_at_the_start": {"Ni": 1, "W": 2}, "rise_in_the_cell's_pressure_on_insertion_GPa": 2.13, "estimated_change_at_a_relaxed_volume_eV": {"solution_energy": -0.07, "barrier": -0.07}, "at_the_top": {"neighbours": {"Ni": {"count": 5, "shortest_Å": 2.36, "mean_Å": 2.48}, "W": {"count": 5, "shortest_Å": 2.56, "mean_Å": 2.72}}, "charge_e": -0.22, "volume_Å³": 14.3, "moment_μB": 0.0, "atoms_near": "Ni -0.94 0.81 2.01; Ni -0.95 -1.99 -0.92; Ni -0.91 2.26 0.22; W -2.53 0.01 -0.40; Ni 1.37 0.91 -1.97; W 2.42 0.81 0.33; Ni 0.65 -2.44 0.81; W 1.78 -1.52 -1.28; W -0.89 -0.08 -2.76; W -1.68 -1.68 1.69; Ni 1.02 2.18 1.86; Ni 1.27 3.00 -0.63; Ni -0.57 2.39 -2.50"}, "moving_most_across_the_top": "Ni, 2.4 Å from the guest", "at_the_end": {"neighbours": {"Ni": {"count": 4, "shortest_Å": 2.43, "mean_Å": 2.5}, "W": {"count": 7, "shortest_Å": 2.61, "mean_Å": 2.74}}, "charge_e": -0.33, "volume_Å³": 14.3, "moment_μB": 0.0}, "jump_Å": 2.47, "neighbours_left_behind": 6, "other_atoms_that_moved_over_1_Å": ["Ni 2.6", "Ni 2.5"], "band": [[0.0, 0.0], [0.2, 0.27], [0.7, 0.79], [1.1, 1.32], [1.3, 1.82], [1.6, 1.93], [1.9, 1.73], [2.1, 1.38], [2.3, 0.98], [2.5, 0.49], [2.5, 0.35]], "other_bands'_tops_eV": ["3.24", "3.12 (unfinished)", "3.19 (unfinished)"], "moved_with_spin": false, "rise_in_the_cell's_pressure_from_start_to_top_GPa": 0.95}}, {"cell": 3, "doubts": ["Some of these results are doubtful; see the notes after them."], "solution_energy_eV": {"r²SCAN": 0.48, "RPBE": 0.48}, "barrier_eV": {"r²SCAN": 1.34, "PBEsol": 1.37, "RPBE": 1.26}, "top_over_the_element_eV": {"r²SCAN": 1.81, "PBEsol": 1.75, "RPBE": 1.74}, "end_over_start_eV": {"r²SCAN": 1.29, "PBEsol": 1.21, "RPBE": 1.16}, "log10_of_the_hop's_rate_per_s": {"100 °C": {"r²SCAN": -5.2, "PBEsol": -5.6, "RPBE": -4.1, "spread": 1.5}, "400 °C": {"r²SCAN": 3.1, "PBEsol": 2.9, "RPBE": 3.7, "spread": 0.8}}, "in_r²SCAN": {"start's_distance_from_the_void_Å": 0.5, "at_the_start": {"neighbours": {"Ni": {"count": 5, "shortest_Å": 2.2, "mean_Å": 2.25}, "W": {"count": 4, "shortest_Å": 2.46, "mean_Å": 2.63}}, "charge_e": -0.19, "volume_Å³": 12.4, "moment_μB": 0.0}, "host_atoms_displaced_over_1_Å_at_the_start": {}, "rise_in_the_cell's_pressure_on_insertion_GPa": 3.34, "estimated_change_at_a_relaxed_volume_eV": {"solution_energy": -0.16, "barrier": -0.05}, "at_the_top": {"neighbours": {"Ni": {"count": 6, "shortest_Å": 2.14, "mean_Å": 2.42}, "W": {"count": 5, "shortest_Å": 2.43, "mean_Å": 2.73}}, "charge_e": -0.13, "volume_Å³": 12.6, "moment_μB": 0.0, "atoms_near": "Ni 2.02 0.21 0.69; Ni -2.32 -0.19 0.36; W -1.26 1.52 -1.41; Ni -0.09 -0.64 2.34; Ni -0.12 -1.29 -2.06; W -0.76 -2.37 0.48; Ni 1.70 0.24 -1.91; Ni -1.42 1.88 1.11; W 1.72 -2.16 -0.42; W 1.18 2.57 -0.20; W 0.72 1.75 2.38; W -2.56 -1.46 -1.90; W 1.50 -2.38 2.24"}, "moving_most_across_the_top": "Ni, 2.4 Å from the guest", "at_the_end": {"neighbours": {"Ni": {"count": 5, "shortest_Å": 2.22, "mean_Å": 2.45}, "W": {"count": 6, "shortest_Å": 2.43, "mean_Å": 2.84}}, "charge_e": -0.11, "volume_Å³": 13.4, "moment_μB": 0.0}, "jump_Å": 2.15, "neighbours_left_behind": 4, "other_atoms_that_moved_over_1_Å": ["W 1.4"], "band": [[0.0, 0.0], [0.1, 0.16], [0.1, 0.08], [0.6, 0.73], [1.3, 1.11], [1.6, 1.28], [1.9, 1.1], [2.1, 0.77], [2.1, 0.91], [2.1, 1.18]], "band's_warnings": ["neb_end_point"], "other_bands'_tops_eV": ["1.37", "1.56 (unfinished)", "1.56 (unfinished)", "1.63 (unfinished)", "1.75 (unfinished)"], "moved_with_spin": false, "rise_in_the_cell's_pressure_from_start_to_top_GPa": 0.44}, "notes_on_the_results": {"doubts": ["The end lies under 0.05 eV below the top, on the band or in the single points, so the guest may fall straight back."]}}, {"cell": 3, "took_the_site_of_a_host_atom": "Ni", "solution_energy_eV": {"PBEsol": 0.25, "RPBE": 0.47}, "barrier_eV": {"PBEsol": 1.05, "RPBE": 0.91}, "top_over_the_element_eV": {"PBEsol": 1.3, "RPBE": 1.38}, "end_over_start_eV": {"r²SCAN": 0.48, "PBEsol": 0.56, "RPBE": 0.44}, "log10_of_the_hop's_rate_per_s": {"100 °C": {"r²SCAN": -0.3, "PBEsol": -1.3, "RPBE": 0.6, "spread": 1.9}, "400 °C": {"r²SCAN": 5.8, "PBEsol": 5.3, "RPBE": 6.3, "spread": 1.0}}, "in_r²SCAN": {"start's_distance_from_the_void_Å": 1.6, "at_the_start": {"neighbours": {"Ni": {"count": 7, "shortest_Å": 2.4, "mean_Å": 2.58}, "W": {"count": 6, "shortest_Å": 2.8, "mean_Å": 2.93}}, "charge_e": -0.07, "volume_Å³": 14.2, "moment_μB": 0.0, "atoms_near": "Ni -1.82 1.46 -0.59; Ni 0.48 1.86 -1.59; Ni 0.01 -1.84 -1.71; Ni -0.06 0.55 2.49; Ni 2.06 0.44 1.46; Ni -1.20 0.03 -2.44; W 0.85 -1.72 2.04; W -2.33 -1.46 -0.56; W 2.32 -1.50 -0.56; Ni 1.38 0.03 -2.46; W 0.40 2.73 0.75; Ni -0.07 -3.02 0.35; W -1.98 -1.15 2.07; Ni -2.14 1.48 1.81; W 2.95 1.11 -0.71"}, "host_atoms_displaced_over_1_Å_at_the_start": {"Ni": 2}, "rise_in_the_cell's_pressure_on_insertion_GPa": 2.99, "estimated_change_at_a_relaxed_volume_eV": {"solution_energy": -0.13, "barrier": -0.03}, "at_the_top": {"neighbours": {"Ni": {"count": 5, "shortest_Å": 2.19, "mean_Å": 2.4}, "W": {"count": 7, "shortest_Å": 2.58, "mean_Å": 2.86}}, "charge_e": -0.1, "volume_Å³": 12.8, "moment_μB": 0.0}, "moving_most_across_the_top": "the guest", "at_the_end": {"neighbours": {"Ni": {"count": 5, "shortest_Å": 2.26, "mean_Å": 2.4}, "W": {"count": 6, "shortest_Å": 2.55, "mean_Å": 2.75}}, "charge_e": -0.19, "volume_Å³": 13.0, "moment_μB": 0.0}, "jump_Å": 3.1, "neighbours_left_behind": 9, "other_atoms_that_moved_over_1_Å": ["Ni 2.4", "Ni 2.1", "Ni 1.9", "Ni 1.2"], "band": [[0.0, 0.0], [0.5, 0.25], [1.1, 0.59], [1.5, 0.52], [1.8, 0.73], [2.1, 1.05], [2.6], [3.1, 0.85], [3.3, 0.3], [3.3, 0.42], [3.1, 0.59]], "band's_warnings": ["neb_end_point"], "other_bands'_tops_eV": ["1.32 (unfinished)", "1.42 (unfinished)", "1.94 (unfinished)", "2.03 (unfinished)"], "moved_with_spin": false, "rise_in_the_cell's_pressure_from_start_to_top_GPa": 0.38}}], "run_times": ["a search for paths on the learned potential PET-MAD-S 1.6 (101 atoms): 3,549 s on 16 vCPUs (AMD EPYC).", "r²SCAN relaxations and elastic bands in our DFT code, for a guest in a void, 14 runs (101 atoms): 30 to 99 s each on one H100.", "searches for saddles and their ends with a learned potential, and not DFT, 7 runs (101 atoms): 34 to 117 s each on one shared H100.", "searches for lower electronic states, and single points in r²SCAN, PBEsol and RPBE, in our DFT code, 7 runs (100 to 101 atoms): 49 to 143 s each on one H100.", "a search for paths on the learned potential PET-MAD-S 1.6 (101 atoms): 2,443 s on 4 vCPUs (AMD EPYC).", "r²SCAN relaxation of an element's crystal in our DFT code (2 atoms): 7 s on 8 vCPUs (AMD EPYC).", "PBEsol relaxation of an element's crystal in our DFT code (2 atoms): 6 s on 8 vCPUs (AMD EPYC).", "RPBE relaxation of an element's crystal in our DFT code (2 atoms): 7 s on 8 vCPUs (AMD EPYC).", "searches for lower electronic states, and single points in r²SCAN, PBEsol and RPBE, in our DFT code, 2 runs (100 atoms): 46 to 49 s each on one H200."]}